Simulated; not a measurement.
{"formula": "Cs2HgSn3S8", "space_group": "P2_12_12_1", "property": "relaxed structure and ground state", "method": {"name": "rVV10", "program": "VASP 6.6.1", "in_general": "The crystal is relaxed with density functional theory in VASP, a plane-wave PAW code, using rVV10, a nonlocal van der Waals functional, with spin. DFT starts from a learned potential's guess (PET-MAD or PET-OMat) where that lies near the starting structure, and from the starting structure too where the guess goes far. A few collinear magnetic orders are tried wherever a moment survives, and the relaxation keeps the starting symmetry unless such an order lowers it. All this is at 0 K, for perfectly ordered crystals, without zero-point energy, spin–orbit coupling or a Hubbard U. VASP gives the energies, forces and stresses, and our own optimiser moves the atoms and the cell, with the stress corrected for the finite cutoff."}, "structure": {"cell": {"a": 7.726, "b": 12.128, "c": 18.226}, "sites": [["Cs", "4a", 0.2359, 0.1814, 0.1612], ["Cs", "4a", 0.2485, 0.1259, 0.5493], ["Hg", "4a", 0.0222, 0.9969, 0.3476], ["Sn", "4a", 0.0138, 0.4768, 0.6534], ["Sn", "4a", 0.2314, 0.4192, 0.9841], ["Sn", "4a", 0.2389, 0.4437, 0.3236], ["S", "4a", 0.0115, 0.1039, 0.7383], ["S", "4a", -0.0008, 0.6169, 0.5525], ["S", "4a", 0.0265, 0.8772, 0.2269], ["S", "4a", 0.0371, 0.8651, 0.4608], ["S", "4a", 0.2324, 0.8568, 0.8531], ["S", "4a", 0.2332, 0.6355, 0.1612], ["S", "4a", 0.2331, 0.6193, 0.9531], ["S", "4a", 0.2425, 0.6439, 0.3559]], "relaxed_in": "rVV10", "starting_structure": "a measured one from the Crystallography Open Database", "before_relaxation": {"space_group": "P2_12_12_1", "cell": {"a": 7.667, "b": 12.341, "c": 17.901}, "sites": [["Cs", "4a", 0.2379, 0.1837, 0.1593], ["Cs", "4a", 0.2458, 0.1368, 0.5541], ["Hg", "4a", 0.0301, 0.9951, 0.3503], ["Sn", "4a", 0.0148, 0.4811, 0.6516], ["Sn", "4a", 0.231, 0.4269, 0.9842], ["Sn", "4a", 0.2344, 0.4534, 0.3196], ["S", "4a", 0.0041, 0.0988, 0.7388], ["S", "4a", 0.0041, 0.6121, 0.5509], ["S", "4a", 0.0246, 0.8854, 0.2294], ["S", "4a", 0.0326, 0.871, 0.4628], ["S", "4a", 0.2288, 0.8666, 0.854], ["S", "4a", 0.231, 0.6222, 0.1593], ["S", "4a", 0.2383, 0.6161, 0.9473], ["S", "4a", 0.2402, 0.6425, 0.3586]]}}, "values": {"volume_Å3_per_atom": 30.5, "density_g_per_cm3": 4.2, "formation_energy_eV_per_atom": -0.643, "band_gap_eV": 1.24, "least_direct_gap_eV": 1.24, "magnetic_order": "none"}, "measured": ["Measured at an unlisted temperature: a = 7.667 Å, b = 12.341 Å and c = 17.901 Å (Morris et al., Chemistry of Materials, 2013; COD 4001814). The relaxed volume is 0.8% larger. In the measured cell, the relaxed fractional coordinates put every atom within 0.17 Å of its measured place. One Cs atom's nearest Cs in the measured crystal lies at 4.38 Å, and in the relaxed one those two lie 4.25 Å apart. Either the calculation or the measurement may be at fault, since published coordinates are often much less sure than the cell."], "notes_on_the_results": {"notes": ["Relaxed Cs₂HgSn₃S₈: space group P2_12_12_1, 56 atoms in the primitive cell, 30.50 Å³ per atom, 4.20 g/cm³", "Neighbours: Cs1 has 11 S at 3.54 to 4.37 Å, 1 Cs at 4.25 Å, 2 Hg at 4.32 and 4.39 Å and 3 Sn (1 at 4.33, 1 at 4.35 and 1 at 4.44 Å) [1 more S at 4.89 Å]. Cs2 has 9 S at 3.54 to 4.01 Å. Hg has 4 S (2 at 2.60, 1 at 2.61 and 1 at 2.64 Å) [HgS₄ tetrahedron, angles 97 to 119°]. Sn1, Sn2 and Sn3 have 4 S at 2.39 to 2.51 Å [SnS₄ tetrahedron, angles 94 to 119°]. S1, S2 and S7 have 2 Sn at 2.46 to 2.51 Å (85 to 102° apart) and 3 Cs at 3.55 to 4.37 Å. S3 has 1 Sn at 2.39 Å, 1 Hg at 2.64 Å (Sn–S–Hg 97°) and 3 Cs (1 at 3.68, 1 at 3.73 and 1 at 4.20 Å). S4 has 1 Sn at 2.40 Å, 1 Hg at 2.61 Å (Sn–S–Hg 97°) and 3 Cs (1 at 3.79, 1 at 3.91 and 1 at 4.09 Å). S5 has 1 Sn at 2.40 Å, 1 Hg at 2.60 Å (Sn–S–Hg 99°) and 2 Cs at 3.54 and 3.58 Å. S6 has 1 Sn at 2.39 Å, 1 Hg at 2.60 Å (Sn–S–Hg 104°) and 1 Cs at 3.54 Å. S8 has 2 Sn at 2.47 and 2.50 Å (86° apart) and 2 Cs at 3.74 and 4.07 Å. The shortest Sn–Sn distance is 3.37 Å and Hg–Sn 3.76 Å.", "Formation energy: −0.643 eV per atom, from bcc Cs (space group Im-3m), bcc Hg (space group Im-3m; rVV10 puts this form 18 meV per atom lower than α-Hg), grey Sn (space group Fd-3m) and orthorhombic S₈ (space group Fddd).", "Magnetism: no moments survive from a start with parallel spins.", "Band gap (rVV10): 1.24 eV, direct, at Γ."]}, "run_times": {"this_calculation": ["The learned potential PET-MAD, first guess at the structure, which DFT may not use (56 atoms): 11 s on 4 vCPUs (Intel Xeon).", "VASP, rVV10 single point, 2 runs (56 atoms): 15 min (4 k-points, spin-polarised, light settings) and 24 min (12 k-points) on 32 vCPUs (Intel Xeon).", "The learned potential PET-OMat, finite-difference Hessian to precondition DFT's relaxation (56 atoms): 17 s on 4 vCPUs (Intel Xeon).", "VASP, rVV10 relaxation (56 atoms, 4 k-points, 8 steps): 62 min on 32 vCPUs (Intel Xeon).", "VASP, rVV10 single point with band energies (56 atoms, 8 k-points, bands at 39 k-points): 66 min on 32 vCPUs (AMD EPYC).", "Together these used 89 vCPU-hours."]}}